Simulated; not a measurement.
{"subject": "A step of wet etching: the Si–O bond of Si(OH)₂–O in the ring Si(OH)₂O(SiH₂O)₂, attacked in water by water, with 3 further water molecules", "context": "The cluster is a free molecule that stands for one site of strained SiO₂, with no lattice to hold it. The etchant is met in rinses and every aqueous bath. Clusters and etchants are crossed systematically, so this needn't be a workable etch, and one step's rate isn't a film's etch rate.", "cluster_smiles": "O[Si:1]1(O)O[SiH2]O[SiH2][O:2]1", "etchant_smiles": "[OH2:3]", "numbered_atoms": "1 is the centre, 2 leaves it, and 3 or an atom like it attacks. Protons on N, O, S and halogens are free to move, so the names are of the starting forms.", "total_charge": 0, "method": {"search": "A learned potential (OrbMol-v2), with a correction for the solvent that we fitted to DFT, searched at random for the complexes, intermediates and saddles, with protons passing directly or by way of the other molecules. It kept only paths on which the named etchant breaks the named bond, though a water may bind the centre too, and which leave the cluster's other bonds whole. So an attack by another of the molecules, on another bond or on a capping group may be faster. Most of that search ran on a quicker network that we taught to copy the potential, which then refined the lowest. All structures are closed shells, so no path by way of radicals, or of the solid's own electrons and holes, was searched.", "structures_and_vibrations": "B3LYP-D4 in PySCF, in a C-PCM continuum of water with SMD's radii (but at least 2 Å for metals), then converged the lowest candidates, followed each saddle downhill to both its ends by relaxations in short steps, and gave the vibrations, by differences of its forces. Its basis is def2-SVP on H to F, and def2-TZVP on heavier atoms without the main groups' f functions, with diffuse functions on N, chalcogens and halogens. Every structure, vibration and energy here is from DFT or beyond. ", "energies": "Final energies are single points by PySCF, in the def2-TZVPD basis with density fitting, in SMD's continuum of water at 25 °C, with SMD18's radii for Br and I and at least 2 Å for each metal. Elements past Kr have def2's scalar-relativistic core potentials, and there is no other relativity, no spin–orbit coupling and no counterpoise correction. The second continuum is C-PCM, with 1.2 times the van der Waals radii (1.32 Å for H, and at least 2.4 Å for metals) and no surface tensions. The values in a vacuum are on the same structures. There most ions with two or more negative charges don't bind their last electrons, which only the basis holds in. CCSD(T) is a composite estimate of its basis limit in a vacuum, with ωB97M-V's solvation energy added: Hartree–Fock in quadruple zeta, MP2's correlation extrapolated from triple and quadruple zeta (both by PySCF), and Psi4's DLPNO-CCSD(T) less its local MP2 in triple zeta, with its normal cut-offs, but for a tight one on pairs and looser ones on triples. The bases are jun-cc-pV(n+d)Z for H, B to F and Al to Cl, cc-pwCVnZ for the d block, and aug-cc-pwCVnZ less its highest diffuse shell for the heavier p block, with core potentials from Cu on. The d block's outer cores and the heavier p block's d shells are correlated, and other cores are frozen. On 14 small reactions of ours, the local approximation was 0.014 eV (0.6% of their mean size) from canonical CCSD(T) on average, and at most 0.04 eV (3%), and bound every complex a little too weakly.", "charges_and_bond_orders": "Charges, Wiberg's bond orders (both in intrinsic atomic orbitals) and frontier levels are ωB97M-V's in SMD. Atoms are numbered by their lines in that point's own structure, and angles are in degrees.", "free_energies": "A free energy adds to each method's energy the zero-point and thermal terms of a rigid rotor and harmonic oscillator, with Grimme's free-rotor entropy for soft modes, at 1 mol/L. Each state is the lowest arrangement that was found for it, with no symmetry number or entropy of conformers, so values are for one bond. Changes of conformer and of hydrogen bonds, the moves of protons away from an intermediate's centre or within the reactants' and products' complexes, and a metal's uptake of water are all taken to be fast.", "barriers_and_rates": "The barrier is the largest rise in free energy along the path, from the separate reactants, their complex, or any intermediate that is reached before that rise's top. B3LYP-D4, with estimated thermal terms, judges which minima off the path are so reached. But where such a minimum seemed deep enough to raise the barrier, and its way in lay within about 30 kJ/mol of that top, ωB97M-V at 25 °C settles it for all methods. Every method's barrier is along the path that is lowest by ωB97M-V, which needn't be its own lowest. Rates are Eyring's, with no tunnelling or recrossing. The continuum is that of pure water at 25 °C at every temperature, which is a rough stand-in for a hot or concentrated bath, and its own entropy is counted in the energy. Bringing molecules together costs a gas's entropy here, so a barrier from the separate reactants probably grows too fast with temperature, by roughly 15 kJ/mol in 100 K, and these rates give no reliable activation energy."}, "known_errors": "These calculations missed their check against measurements, in every method. On 31 measured rates of molecules in water, ωB97M-V's barriers are 13 kJ/mol (17%) off on average, which is over a hundredfold in rate. It orders 49 of 53 clearly different pairs of molecules' rates rightly, but its differences are about as far off as the measured ones are large. Against 19 etch rates of Si, Ge and their compounds, each taken as one site's barrier, it's 27 kJ/mol (30%) off, and orders only 16 of 21 clear pairs rightly, so it doesn't predict selectivities. Its 22 activation energies are 30 kJ/mol (51%) too low on average. No molecule tested an oxidation, fluoride's attack on Si, or any bond of Si or Ge but Si–O, and nothing tested HfO₂, ZrO₂, a low-k film or any III–V compound but AlN. For Si–O bonds, ωB97M-V's barriers are 13 kJ/mol (19%) too high on average for four methylsiloxanes with H₃O⁺ and OH⁻, but 30 (30%) too low against six etch rates of silica. In our own tests, three new searches in place of the one, with an earlier and less thorough way of following them up, moved 102 barriers by 4 kJ/mol (6%) on average, 13 of them by over 10, and by at most 26. Converging and vibrating the structures again in a triple-zeta basis on every atom moved 21 smaller cases' barriers by 1.2 kJ/mol (1.4%) on average, and by at most 4. The forces leave out the grid's response. Adding it, on a finer grid, moved 34 structures' free energies by 0.3 kJ/mol on average (0.4% of a typical barrier), and by at most 3.", "separate_reactants": {"about": "The zero of every level is the cluster alone at 1 mol/L, and the etchant together with its waters at 13.8 mol/L, which is pure water's 55.3 shared among such clusters, each in the continuum.", "cluster": {"centre": "Si2", "centre's_charge": 1.96, "centre's_neighbours": [{"atoms": "Si2–O8", "group": "O(Si), which leaves", "length_ang": 1.639, "bond_order": 0.71, "charge": -1.02, "hydrogen_bonds_accepted": 0}, {"atoms": "Si2–O1", "group": "OH", "length_ang": 1.625, "bond_order": 0.77, "charge": -0.91, "hydrogen_bonds_accepted": 0, "angle_from_the_leaving_atom": 112}, {"atoms": "Si2–O3", "group": "OH", "length_ang": 1.625, "bond_order": 0.77, "charge": -0.91, "hydrogen_bonds_accepted": 0, "angle_from_the_leaving_atom": 112}, {"atoms": "Si2–O4", "group": "O(Si)", "length_ang": 1.639, "bond_order": 0.71, "charge": -1.02, "hydrogen_bonds_accepted": 0, "angle_from_the_leaving_atom": 106}], "highest_filled_eV": -10.869, "lowest_empty_eV": 0.649}, "etchant_with_its_waters": {"molecules": "4 H₂O", "highest_filled_eV": -11.552}}, "mechanism": "associative: the centre takes a new group, and the bond breaks afterwards", "lowest_path_found": [{"point": "the reactants' complex", "molecules": "Si₃H₆O₅ + 4 H₂O", "free_energy_at_25_C_kJ_per_mol": {"ωB97M-V": 14.1, "PBE0-D3(BJ)": 9.6, "r²SCAN-D4": 8.6, "LC-ωPBE-D3(BJ)": 16.3, "ωB97M-V in C-PCM": 14.4}, "energy_without_thermal_terms_by_ωB97M-V_kJ_per_mol": -41.0, "centre": "Si2", "centre's_charge": 1.93, "centre's_neighbours": [{"atoms": "Si2–O8", "group": "O(Si), which leaves", "length_ang": 1.657, "bond_order": 0.67, "charge": -1.02, "hydrogen_bonds_accepted": 1}, {"atoms": "Si2–O1", "group": "OH", "length_ang": 1.621, "bond_order": 0.79, "charge": -0.93, "hydrogen_bonds_accepted": 0, "angle_from_the_leaving_atom": 110}, {"atoms": "Si2–O3", "group": "OH", "length_ang": 1.62, "bond_order": 0.79, "charge": -0.93, "hydrogen_bonds_accepted": 0, "angle_from_the_leaving_atom": 110}, {"atoms": "Si2–O4", "group": "O(Si)", "length_ang": 1.635, "bond_order": 0.72, "charge": -1.02, "hydrogen_bonds_accepted": 0, "angle_from_the_leaving_atom": 107}]}, {"point": "saddle 1", "what": "Between the two ends of its descents, Si2–O11 forms.", "unstable_mode_per_cm": "97i", "that_mode_mostly_changes": ["Si2–O11"], "free_energy_at_25_C_kJ_per_mol": {"ωB97M-V": 47.1, "PBE0-D3(BJ)": 50.4, "r²SCAN-D4": 46.2, "LC-ωPBE-D3(BJ)": 49.8, "ωB97M-V in C-PCM": 48.3}, "energy_without_thermal_terms_by_ωB97M-V_kJ_per_mol": -8.5, "centre": "Si2", "centre's_charge": 1.89, "centre's_neighbours": [{"atoms": "Si2–O8", "group": "O(Si), which leaves", "length_ang": 1.648, "bond_order": 0.69, "charge": -1.02, "hydrogen_bonds_accepted": 0}, {"atoms": "Si2–O1", "group": "OH", "length_ang": 1.656, "bond_order": 0.71, "charge": -0.88, "hydrogen_bonds_accepted": 1, "angle_from_the_leaving_atom": 116}, {"atoms": "Si2–O3", "group": "OH", "length_ang": 1.648, "bond_order": 0.74, "charge": -0.91, "hydrogen_bonds_accepted": 0, "angle_from_the_leaving_atom": 117}, {"atoms": "Si2–O4", "group": "O(Si)", "length_ang": 1.683, "bond_order": 0.64, "charge": -1.03, "hydrogen_bonds_accepted": 0, "angle_from_the_leaving_atom": 101}, {"atoms": "Si2–O11", "group": "OH₂", "length_ang": 2.237, "bond_order": 0.23, "charge": -0.74, "hydrogen_bonds_accepted": 0, "angle_from_the_leaving_atom": 83}]}, {"point": "intermediate 1", "what": "an adduct", "molecules": "Si₃H₈O₆ + 3 H₂O", "free_energy_at_25_C_kJ_per_mol": {"ωB97M-V": 45.3, "PBE0-D3(BJ)": 46.1, "r²SCAN-D4": 42.6, "LC-ωPBE-D3(BJ)": 45.5, "ωB97M-V in C-PCM": 49.5}, "energy_without_thermal_terms_by_ωB97M-V_kJ_per_mol": -10.9, "centre": "Si2", "centre's_charge": 1.88, "centre's_neighbours": [{"atoms": "Si2–O8", "group": "O(Si), which leaves", "length_ang": 1.658, "bond_order": 0.68, "charge": -1.02, "hydrogen_bonds_accepted": 0}, {"atoms": "Si2–O1", "group": "OH", "length_ang": 1.666, "bond_order": 0.7, "charge": -0.88, "hydrogen_bonds_accepted": 1, "angle_from_the_leaving_atom": 116}, {"atoms": "Si2–O3", "group": "OH", "length_ang": 1.657, "bond_order": 0.73, "charge": -0.91, "hydrogen_bonds_accepted": 0, "angle_from_the_leaving_atom": 118}, {"atoms": "Si2–O4", "group": "O(Si)", "length_ang": 1.704, "bond_order": 0.61, "charge": -1.03, "hydrogen_bonds_accepted": 0, "angle_from_the_leaving_atom": 99}, {"atoms": "Si2–O11", "group": "OH₂", "length_ang": 2.055, "bond_order": 0.31, "charge": -0.72, "hydrogen_bonds_accepted": 0, "angle_from_the_leaving_atom": 85}]}, {"point": "saddle 2", "what": "Between the two ends of its descents, H19 moves from O3 to O9 and H25 moves from O9 to O10.", "unstable_mode_per_cm": "674i", "that_mode_mostly_changes": ["O10–H25", "O9–H25"], "free_energy_at_25_C_kJ_per_mol": {"ωB97M-V": 79.2, "PBE0-D3(BJ)": 71.4, "r²SCAN-D4": 63.3, "LC-ωPBE-D3(BJ)": 74.1, "ωB97M-V in C-PCM": 88.5}, "energy_without_thermal_terms_by_ωB97M-V_kJ_per_mol": 26.3, "note": "By ωB97M-V, with the thermal terms, it lies under a neighbouring minimum, and so is no barrier from that side.", "centre": "Si2", "centre's_charge": 1.86, "centre's_neighbours": [{"atoms": "Si2–O8", "group": "O(Si), which leaves", "length_ang": 1.679, "bond_order": 0.65, "charge": -1.02, "hydrogen_bonds_accepted": 0}, {"atoms": "Si2–O1", "group": "OH", "length_ang": 1.707, "bond_order": 0.64, "charge": -0.88, "hydrogen_bonds_accepted": 1, "angle_from_the_leaving_atom": 118}, {"atoms": "Si2–O3", "group": "OH", "length_ang": 1.783, "bond_order": 0.52, "charge": -0.86, "hydrogen_bonds_accepted": 1, "angle_from_the_leaving_atom": 87}, {"atoms": "Si2–O4", "group": "O(Si)", "length_ang": 1.785, "bond_order": 0.54, "charge": -1.04, "hydrogen_bonds_accepted": 0, "angle_from_the_leaving_atom": 93}, {"atoms": "Si2–O12", "group": "OH", "length_ang": 1.679, "bond_order": 0.71, "charge": -0.92, "hydrogen_bonds_accepted": 0, "angle_from_the_leaving_atom": 122}], "other_changing_bonds": [{"atoms": "O3–H19", "length_ang": 1.476, "bond_order": 0.22}, {"atoms": "O9–H19", "length_ang": 1.049, "bond_order": 0.62}, {"atoms": "O9–H25", "length_ang": 1.195, "bond_order": 0.44}, {"atoms": "O10–H25", "length_ang": 1.227, "bond_order": 0.41}]}, {"point": "intermediate 2", "what": "an adduct", "molecules": "Si₃H₇O₆⁻ + H₃O⁺ + 2 H₂O", "free_energy_at_25_C_kJ_per_mol": {"ωB97M-V": 82.4, "PBE0-D3(BJ)": 76.6, "r²SCAN-D4": 68.4, "LC-ωPBE-D3(BJ)": 81.3, "ωB97M-V in C-PCM": 87.4}, "energy_without_thermal_terms_by_ωB97M-V_kJ_per_mol": 21.2, "centre": "Si2", "centre's_charge": 1.86, "centre's_neighbours": [{"atoms": "Si2–O8", "group": "O(Si), which leaves", "length_ang": 1.681, "bond_order": 0.66, "charge": -1.02, "hydrogen_bonds_accepted": 0}, {"atoms": "Si2–O1", "group": "OH", "length_ang": 1.699, "bond_order": 0.66, "charge": -0.89, "hydrogen_bonds_accepted": 1, "angle_from_the_leaving_atom": 118}, {"atoms": "Si2–O3", "group": "OH", "length_ang": 1.756, "bond_order": 0.56, "charge": -0.9, "hydrogen_bonds_accepted": 1, "angle_from_the_leaving_atom": 91}, {"atoms": "Si2–O4", "group": "O(Si)", "length_ang": 1.782, "bond_order": 0.54, "charge": -1.04, "hydrogen_bonds_accepted": 0, "angle_from_the_leaving_atom": 93}, {"atoms": "Si2–O11", "group": "OH", "length_ang": 1.711, "bond_order": 0.63, "charge": -0.85, "hydrogen_bonds_accepted": 1, "angle_from_the_leaving_atom": 123}]}, {"point": "saddle 3", "what": "Between the two ends of its descents, Si2–O8 breaks and H26 moves from O12 to O8.", "unstable_mode_per_cm": "571i", "that_mode_mostly_changes": ["O12–H26", "O8–H26"], "free_energy_at_25_C_kJ_per_mol": {"ωB97M-V": 80.1, "PBE0-D3(BJ)": 75.5, "r²SCAN-D4": 67.8, "LC-ωPBE-D3(BJ)": 79.1, "ωB97M-V in C-PCM": 83.5}, "energy_without_thermal_terms_by_ωB97M-V_kJ_per_mol": 29.8, "note": "By ωB97M-V, with the thermal terms, it lies under a neighbouring minimum, and so is no barrier from that side.", "centre": "Si2", "centre's_charge": 1.88, "centre's_neighbours": [{"atoms": "Si2–O8", "group": "OH(Si), which leaves", "length_ang": 1.949, "bond_order": 0.38, "charge": -0.91, "hydrogen_bonds_accepted": 0}, {"atoms": "Si2–O1", "group": "OH", "length_ang": 1.681, "bond_order": 0.68, "charge": -0.88, "hydrogen_bonds_accepted": 1, "angle_from_the_leaving_atom": 85}, {"atoms": "Si2–O3", "group": "OH", "length_ang": 1.725, "bond_order": 0.63, "charge": -0.95, "hydrogen_bonds_accepted": 0, "angle_from_the_leaving_atom": 175}, {"atoms": "Si2–O4", "group": "O(Si)", "length_ang": 1.663, "bond_order": 0.67, "charge": -1.02, "hydrogen_bonds_accepted": 0, "angle_from_the_leaving_atom": 89}, {"atoms": "Si2–O10", "group": "OH", "length_ang": 1.68, "bond_order": 0.68, "charge": -0.88, "hydrogen_bonds_accepted": 1, "angle_from_the_leaving_atom": 84}], "other_changing_bonds": [{"atoms": "O8–H26", "length_ang": 1.187, "bond_order": 0.43}, {"atoms": "O12–H26", "length_ang": 1.233, "bond_order": 0.4}]}, {"point": "the products' complex", "molecules": "Si₃H₈O₆ + 3 H₂O", "free_energy_at_25_C_kJ_per_mol": {"ωB97M-V": 8.8, "PBE0-D3(BJ)": 3.2, "r²SCAN-D4": -0.2, "LC-ωPBE-D3(BJ)": 9.9, "ωB97M-V in C-PCM": 9.4}, "energy_without_thermal_terms_by_ωB97M-V_kJ_per_mol": -43.2, "centre": "Si2", "centre's_charge": 1.94, "centre's_neighbours": [{"atoms": "Si2–O8", "group": "OH(Si), which leaves", "length_ang": 4.099, "bond_order": 0, "charge": -0.9, "hydrogen_bonds_accepted": 1}, {"atoms": "Si2–O1", "group": "OH", "length_ang": 1.626, "bond_order": 0.77, "charge": -0.93, "hydrogen_bonds_accepted": 0}, {"atoms": "Si2–O3", "group": "OH", "length_ang": 1.635, "bond_order": 0.76, "charge": -0.91, "hydrogen_bonds_accepted": 0}, {"atoms": "Si2–O4", "group": "O(Si)", "length_ang": 1.633, "bond_order": 0.7, "charge": -1.02, "hydrogen_bonds_accepted": 0}, {"atoms": "Si2–O10", "group": "OH", "length_ang": 1.636, "bond_order": 0.75, "charge": -0.92, "hydrogen_bonds_accepted": 1}]}], "barrier": {"at_25_C_kJ_per_mol": {"ωB97M-V": 82.4, "PBE0-D3(BJ)": 76.6, "r²SCAN-D4": 68.4, "LC-ωPBE-D3(BJ)": 81.3, "ωB97M-V in C-PCM": 88.5}, "range_over_the_methods_kJ_per_mol": 20.1, "that_range_as_percent_of_ωB97M-V's_barrier": 24, "by_ωB97M-V_it_runs": "from the separate reactants to intermediate 2", "its_parts_by_ωB97M-V_kJ_per_mol": {"energy_in_a_vacuum": 10.5, "the_continuum": 10.7, "zero_point_energy": 12.9, "thermal_enthalpy": -4.1, "minus_T_times_entropy": 52.4}, "the_same_rise_by_the_structures'_B3LYP-D4_kJ_per_mol": 78.4}, "rates": [{"celsius": 25, "barrier_by_ωB97M-V_kJ_per_mol": 82.4, "log10_of_the_rate_per_second_in_pure_water": {"ωB97M-V": -1.6, "PBE0-D3(BJ)": -0.6, "r²SCAN-D4": 0.8, "LC-ωPBE-D3(BJ)": -1.4, "ωB97M-V in C-PCM": -2.7}}, {"celsius": 80, "barrier_by_ωB97M-V_kJ_per_mol": 92.6, "log10_of_the_rate_per_second_in_pure_water": {"ωB97M-V": -0.8, "PBE0-D3(BJ)": 0.0, "r²SCAN-D4": 1.2, "LC-ωPBE-D3(BJ)": -0.7, "ωB97M-V in C-PCM": -1.8}}, {"celsius": 160, "barrier_by_ωB97M-V_kJ_per_mol": 107.6, "log10_of_the_rate_per_second_in_pure_water": {"ωB97M-V": 0.0, "PBE0-D3(BJ)": 0.7, "r²SCAN-D4": 1.7, "LC-ωPBE-D3(BJ)": 0.1, "ωB97M-V in C-PCM": -0.9}}], "net_reaction": {"about": "That bond's reaction with the neutral reagent, between separate molecules in the continuum with no explicit water, each at 1 mol/L but for water, which is pure. Against eight measured equilibria, ωB97M-V's net reactions are 28 kJ/mol (109%) too favourable for the four in which HF replaces a borate's OH, and 6 (47%) off on average for the rest.", "smiles": "O + O[Si]1(O)O[SiH2]O[SiH2]O1 >> O[SiH2]O[SiH2]O[Si](O)(O)O", "free_energy_at_25_C_kJ_per_mol": {"ωB97M-V": 13.3, "PBE0-D3(BJ)": 10.5, "r²SCAN-D4": 8.9, "LC-ωPBE-D3(BJ)": 15.4, "CCSD(T)": 15.5, "ωB97M-V in C-PCM": 12.3}, "energy_without_thermal_terms_by_ωB97M-V_kJ_per_mol": -15.0}, "other_saddles_or_held_points": {"about": "These are the structures' own B3LYP-D4 energies, with no thermal terms, above the reactants' complex. None is on the paths above.", "list": [{"between": ["the reactants' complex", "intermediate 2"], "is_a_saddle": true, "energy_kJ_per_mol": 78.4, "changing_bonds_ang": ["O–H 1.24", "O–H 1.48", "O–H 1.04", "O–H 1.19"]}, {"between": ["the products' complex", "intermediate 1"], "is_a_saddle": true, "energy_kJ_per_mol": 98.0, "changing_bonds_ang": ["Si–O 1.84", "O–H 1.58", "O–H 1.02", "O–H 1.17", "O–H 1.58", "O–H 1.26"]}]}, "starts_in_the_search": 9587, "series": ["Si(OH)₂ in a ring of O and SiH₂, in which what changes is the ring's size", "Si(OH)₂–O in the ring Si(OH)₂O(SiH₂O)₂ with each etchant"], "structures_ang": {"the separate cluster": ["O 1.630 1.634 1.408", "Si 0.317 0.715 1.139", "O -0.512 0.855 2.529", "O 0.708 -0.841 0.806", "Si 0.437 -1.855 -0.472", "O -0.431 -0.987 -1.577", "Si -1.015 0.557 -1.584", "O -0.547 1.238 -0.152", "H 2.289 1.741 0.706", "H -1.347 0.377 2.639", "H -0.353 -3.014 -0.019", "H 1.727 -2.257 -1.061", "H -0.416 1.307 -2.703", "H -2.487 0.531 -1.656"], "the reactants' complex": ["O -1.203 -1.176 -0.559", "Si 0.344 -1.164 -0.076", "O 0.539 -0.937 1.516", "O 1.005 -2.610 -0.457", "Si 2.231 -3.084 -1.455", "O 2.846 -1.704 -2.123", "Si 2.454 -0.107 -1.986", "O 1.192 -0.019 -0.921", "O -2.480 1.199 -0.470", "O -3.099 1.119 2.215", "O -0.415 1.367 2.501", "O -0.125 2.497 -0.040", "H -1.724 -0.329 -0.561", "H -3.016 1.501 -1.219", "H 1.696 -3.952 -2.519", "H 3.278 -3.757 -0.665", "H 3.605 0.640 -1.446", "H 2.026 0.412 -3.299", "H 0.466 1.838 -0.448", "H -3.037 1.122 1.231", "H -3.421 0.234 2.446", "H -1.405 1.285 2.532", "H -0.134 1.670 3.377", "H -0.126 2.255 0.913", "H -1.690 1.800 -0.423", "H 0.196 -0.100 1.935"], "saddle 1": ["O 1.207 -1.240 -0.908", "Si -0.274 -0.669 -1.378", "O -1.140 -1.491 -2.514", "O 0.296 0.611 -2.310", "Si 0.328 2.238 -2.203", "O -0.575 2.660 -0.881", "Si -1.431 1.711 0.162", "O -1.128 0.146 -0.227", "O 0.921 0.098 2.951", "O 2.345 0.719 0.695", "O -0.946 -2.448 -0.200", "O -0.879 -1.873 2.404", "H 1.208 -2.081 -0.428", "H -1.148 -1.059 -3.382", "H 1.708 2.729 -2.013", "H -0.279 2.836 -3.411", "H -2.874 1.982 0.003", "H -0.985 1.979 1.542", "H 0.423 0.899 3.172", "H 1.457 0.345 2.156", "H 2.093 -0.007 0.082", "H 3.308 0.664 0.780", "H -1.852 -2.704 -0.429", "H -0.953 -2.257 0.782", "H -0.212 -1.163 2.596", "H -0.621 -2.623 2.960"], "intermediate 1": ["O 1.220 -1.247 -0.853", "Si -0.302 -0.740 -1.299", "O -1.162 -1.517 -2.484", "O 0.273 0.539 -2.268", "Si 0.354 2.160 -2.194", "O -0.579 2.647 -0.914", "Si -1.440 1.728 0.152", "O -1.136 0.153 -0.178", "O 0.875 0.109 2.962", "O 2.547 0.511 0.832", "O -0.932 -2.367 -0.212", "O -0.749 -1.980 2.370", "H 1.271 -2.085 -0.370", "H -1.145 -1.048 -3.331", "H 1.742 2.614 -1.954", "H -0.182 2.761 -3.434", "H -2.882 1.999 -0.020", "H -1.001 2.042 1.526", "H 0.325 0.900 3.079", "H 1.469 0.321 2.199", "H 2.549 1.399 0.445", "H 2.136 -0.070 0.152", "H -1.843 -2.629 -0.416", "H -0.884 -2.233 0.789", "H -0.142 -1.222 2.585", "H -0.380 -2.746 2.836"], "saddle 2": ["O 1.050 -0.817 -1.349", "Si -0.651 -0.712 -1.258", "O -0.689 -2.338 -0.526", "O -0.600 0.910 -2.003", "Si -0.556 2.442 -1.492", "O -1.270 2.511 0.007", "Si -1.805 1.227 0.899", "O -1.320 -0.146 0.175", "O 0.371 -2.471 1.754", "O 2.163 -1.006 1.072", "O 1.893 1.465 2.068", "O -1.602 -1.274 -2.523", "H 1.437 -0.067 -1.825", "H -0.349 -3.033 -1.106", "H -1.311 3.325 -2.411", "H 0.834 2.942 -1.346", "H -1.218 1.312 2.254", "H -3.282 1.271 0.974", "H -0.117 -2.493 0.825", "H 0.692 -3.369 1.935", "H 1.867 -0.909 0.120", "H 2.054 -0.097 1.474", "H 1.093 1.572 2.608", "H 1.783 2.098 1.340", "H 1.301 -1.759 1.514", "H -1.768 -0.583 -3.181"], "intermediate 2": ["O 1.437 0.509 -0.523", "Si 0.022 -0.399 -0.278", "O 0.598 -0.889 1.307", "O -0.644 0.215 -1.812", "Si -1.162 -0.320 -3.244", "O -0.933 -1.965 -3.299", "Si -0.322 -2.923 -2.101", "O -0.005 -1.997 -0.798", "O 1.601 2.602 1.259", "O 0.184 -0.013 3.765", "O -1.296 0.329 0.535", "O -0.612 1.973 2.393", "H 1.450 0.922 -1.399", "H 1.360 -1.481 1.257", "H -2.608 -0.054 -3.434", "H -0.396 0.287 -4.357", "H -1.325 -3.951 -1.750", "H 0.924 -3.558 -2.584", "H 0.395 -0.432 2.876", "H 1.597 3.426 0.747", "H 1.631 1.872 0.587", "H 1.037 0.106 4.210", "H -1.907 0.743 -0.094", "H -0.982 1.366 1.652", "H 0.257 2.345 1.987", "H -0.302 1.286 3.098"], "saddle 3": ["O 0.268 0.976 1.441", "Si 1.195 -0.062 0.498", "O 2.417 -0.331 1.686", "O 2.220 0.641 -0.607", "Si 2.298 1.599 -1.924", "O 0.990 1.213 -2.862", "Si -0.205 0.158 -2.444", "O -0.258 0.112 -0.789", "O -2.371 1.565 1.878", "O 0.842 -1.703 0.418", "O -1.653 -2.692 1.033", "O -2.474 -0.363 0.062", "H 0.684 1.119 2.305", "H 3.088 0.363 1.737", "H 3.538 1.307 -2.669", "H 2.218 3.025 -1.550", "H 0.117 -1.175 -2.996", "H -1.504 0.650 -2.940", "H -1.397 1.434 1.780", "H -2.567 1.338 2.800", "H -0.732 -2.429 0.791", "H 1.460 -2.221 0.958", "H -2.624 0.292 0.801", "H -1.859 -3.454 0.469", "H -2.347 -1.262 0.480", "H -1.343 -0.100 -0.356"], "the products' complex": ["O -2.091 0.580 -0.007", "Si -1.584 -0.491 1.107", "O -2.906 -0.758 2.032", "O -1.084 -1.884 0.417", "Si -0.713 -2.693 -0.955", "O -0.091 -1.668 -2.069", "Si 1.118 -0.675 -2.563", "O 1.556 0.380 -1.379", "O 0.163 2.830 1.881", "O -0.355 0.087 2.019", "O 2.053 -0.602 1.151", "O -0.149 2.323 -0.744", "H -1.442 1.236 -0.364", "H -2.870 -1.451 2.708", "H -1.938 -3.282 -1.529", "H 0.284 -3.726 -0.609", "H 2.319 -1.481 -2.859", "H 0.617 0.053 -3.748", "H 1.065 2.987 2.197", "H -0.016 1.881 2.071", "H 2.788 -0.135 1.577", "H 0.572 -0.190 1.760", "H -0.283 3.087 -1.325", "H 1.999 -0.232 0.239", "H 0.038 2.676 0.167", "H 0.950 1.147 -1.174"]}, "run_times": ["search by a learned potential (OrbMol-v2) plus a model of solvation (26 atoms): 724 s on 32 vCPUs (AMD EPYC).", "convergence of saddles, with the descents to their ends, by B3LYP-D4 in C-PCM water, in PySCF, 5 runs (26 atoms): 479 to 786 s each on 8 vCPUs (AMD EPYC, Intel Xeon).", "relaxation of the lowest candidates by B3LYP-D4 in C-PCM water, in PySCF, 6 runs (14 to 26 atoms): 115 to 444 s each on 8 vCPUs (AMD EPYC, Intel Xeon).", "vibrations by B3LYP-D4 in C-PCM water, in PySCF, 9 runs (14 to 26 atoms): 163 to 1,176 s each on 16 vCPUs (AMD EPYC, Intel Xeon).", "search by a learned potential (OrbMol-v2) plus a model of solvation, 3 runs (12 to 17 atoms): 96 to 287 s each on 16 vCPUs (AMD EPYC, Intel Xeon).", "relaxation of the lowest candidates by B3LYP-D4 in C-PCM water, in PySCF, 2 runs (3 to 12 atoms): 17 to 133 s each on 4 vCPUs (AMD EPYC).", "vibrations by B3LYP-D4 in C-PCM water, in PySCF, 2 runs (3 to 12 atoms): 7 to 235 s each on 4 vCPUs (AMD EPYC, Intel Xeon).", "search by a learned potential (OrbMol-v2) plus a model of solvation (3 atoms): 10 s on 4 vCPUs (AMD EPYC).", "def2-TZVPD single points in PySCF, in four functionals in SMD water, and in ωB97M-V also in C-PCM and a vacuum, 11 runs (3 to 26 atoms): 18 to 1,104 s each on 4 vCPUs (AMD EPYC)."]}